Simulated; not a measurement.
{"molecule": "RuCl2Br", "what": "How bromodichlororuthenium ionises, takes up an electron and breaks into ions, in the gas", "formula": "BrCl2Ru", "about": "Each species is calculated as one molecule in vacuum, in its lowest form found. Molecules are chosen to fill series, and some have never been made.", "series": ["The ions of MCl2Br, in the gas", "The ions of RuCl2X, in the gas", "The ions of RuClₙBr, in the gas", "The ions of RuCl₃₋ₙBrₙ, in the gas", "The ions of RuCl2Brₙ, in the gas", "Ions by the loss of Cl from MCl2Br, in the gas", "Ions by the loss of Cl from RuCl2X, in the gas", "Ions by the loss of Cl from RuClₙBr, in the gas", "Ions by the loss of Cl from RuCl₃₋ₙBrₙ, in the gas", "Ions by the loss of Cl from RuCl2Brₙ, in the gas", "Ions by the loss of Br from MCl2Br, in the gas", "Ions by the loss of X from RuCl2X, in the gas", "Ions by the loss of Br from RuClₙBr, in the gas", "Ions by the loss of Br from RuCl₃₋ₙBrₙ, in the gas"], "method": {"program": "PySCF 2.15.1, with density fitting. Our own code converges most of its orbitals, by direct minimisation, moves the atoms, and does some of its sums in a faster order.", "structures": "Relaxed in ωB97X-D3(BJ) and def2-TZVP (def2-SVP on C and H past 12 atoms), with core potentials beyond Kr, and with diffuse s and p functions for an anion. Differences of its forces gave the harmonic vibrations. Hirshfeld's charges and spins rest on spherical, spin-restricted Hartree–Fock atoms in their ground configurations, with fractional fillings.", "search": "A neutral's shapes, conformers and spins were searched with the learned potential OrbMol-v2, and then with DFT. Each ion was relaxed in its likely spins, first in def2-SVP, from the neutral's structure, from forms that the potential proposed and, with up to 8 atoms, from stretched and bent ones. It's the lowest form that any start reached, even if its bonds changed. Other isomers weren't searched for, and may lie lower.", "energies": "Differences of single points on those structures, with all electrons and scalar relativity (X2C), in x2c-TZVPPall with diffuse s, p and d functions (on H, x2c-TZVPall with a diffuse s). Each electronic state is the lowest found in ωB97X-D3(BJ), and the other methods start from it. Open shells are unrestricted, and so is a singlet where that was found to lower it. The main method is ωB97M-V, whose VV10 term is added after convergence, and B2GP-PLYP is a double hybrid. Each species has the spin that is lowest in ωB97M-V, unless all three other functionals put another lower. PBE0, and r²SCAN more so, tend to spread a hole or an extra electron too widely, which makes such ions too stable. An anion counts only if it holds its electron, in ωB97M-V and at its own structure, since the energy of one that doesn't depends on the basis.", "CCSD(T)": "On BHandHLYP's determinant of the same state, in x2c-QZVPPall with diffuse s to f functions (on H, x2c-TZVPPall with diffuse s and p). The empty orbitals are cut to the natural ones with fillings over about 10⁻⁴, and MP2 adds the rest. The valence is correlated, with the outer core of groups 1 to 12 and the filled d shell of groups 13 and 14. It isn't extrapolated to a complete basis.", "shared_terms": "Every method's value includes the same spin–orbit shift, from two-component X2C with Boettger's screening, in a split-valence basis, with 30% exact and 70% non-collinear Slater exchange, whose spin part is scaled where a transition metal's spin would otherwise change. In tests that scaling itself lowered a state by up to 0.14 eV (2% of an ionisation energy), and which states had it isn't recorded. The shift can also miss much of a degenerate level's lowering, which matters most in small radicals of heavy metals. Adiabatic values and thresholds are for 0 K, with the same unscaled zero-point energies. Vertical ones have none. An affinity is positive where the anion lies below the neutral.", "neutrals_whose_search_was_refined_in_PBE0-D3(BJ)_in_dft": ["RuCl2"]}, "checks_against_measurements": ["On 24 measured vertical ionisation energies of transition metals' compounds (d⁰ and d¹⁰ halides and oxides, metallocenes and two carbonyls), ωB97M-V is off by a mean of 0.22 eV (2.3%), which passes the limit of 5% that was set beforehand, as do its trends. It had no case like this one, so this counts as unchecked.", "On 23 measured adiabatic ionisation energies of transition metals' compounds (small oxides, carbonyls, Cp compounds and three monofluorides), ωB97M-V is off by a mean of 0.22 eV (2.9%), which passes the limit of 5% that was set beforehand, as do its trends. It had no case like this one, so this counts as unchecked.", "On 36 measured adiabatic electron affinities of transition metals' compounds (mostly oxides and carbonyls, with only two halides), ωB97M-V is off by a mean of 0.20 eV (9.8%), which passes the limit of 12% that was set beforehand, as do its trends. It had no case like this one, so this counts as unchecked.", "On 14 measured vertical detachment energies (two thirds of them of metal halides' closed-shell anions), ωB97M-V is off by a mean of 0.13 eV (2.7%), but that is too few to judge. It gave no value for 1 more. Its mean signed error is -2.0%, and its largest is 0.22 eV. Its differences between related molecules are 17% off, and 5 of the 5 that are clearly not zero have the right sign. The other methods' mean errors are PBE0-D3(BJ) 11.1% on 14, r²SCAN-D4 15.0% on 14, B2GP-PLYP-D3(BJ) 5.4% on 14, CCSD(T) 1.2% on 14.", "On 16 measured thresholds of dissociative ionisation (of halomethanes, three hydrides and three carbonyls), ωB97M-V is off by a mean of 0.25 eV (2.1%), which passes the limit of 3% that was set beforehand, as do its trends. It had no case like this one, so this counts as unchecked.", "Vertical affinities and the other thresholds have no check of their own."], "check_of_the_search": "120 of these molecules, of up to 25 atoms, were drawn at random and calculated again from other starts, with twice the search. Of 63 main-group ones, 59 kept their ionisation energies and adiabatic affinity within 0.05 eV (about 0.5% of an ionisation energy), and in 1 a value changed by over 0.2 eV or only one search found the ion. Of 57 with a transition metal, 54 kept their ionisation energies and adiabatic affinity within 0.05 eV (about 0.5% of an ionisation energy), and in none a value changed by over 0.2 eV or only one search found the ion.", "check_in_a_second_code": "Psi4 1.11 repeated ωB97M-V's single points for 56 small molecules drawn at random, from its own first guess and with no search for the electronic state. Of 99 adiabatic ionisation energies and affinities, 88 agree within 0.02 eV (about 0.2% of an ionisation energy, or 1% of an affinity), and 9 differ by over 0.1 eV. In 8 of those Psi4's total energies are the higher, as they would be if it stopped in a higher state. The median difference is 0.3 meV. ", "doubts": ["Some of these results are doubtful; see the notes after them."], "ionisation": {"vertical_ionisation_energy": {"eV": {"ωB97M-V": 9.7, "PBE0-D3(BJ)": 9.38, "r²SCAN-D4": 9.16, "B2GP-PLYP-D3(BJ)": 9.3, "CCSD(T)": 9.46}, "agreement": "They agree on its sign, and span 0.54 eV (6% of ωB97M-V's).", "of_which_eV": {"spin–orbit": 0.01}}, "adiabatic_ionisation_energy": {"eV": {"ωB97M-V": 9.59, "PBE0-D3(BJ)": 9.35, "r²SCAN-D4": 9.11, "B2GP-PLYP-D3(BJ)": 9.13, "CCSD(T)": 9.37}, "agreement": "They agree on its sign, and span 0.48 eV (5% of ωB97M-V's).", "of_which_eV": {"zero-point": 0.01, "spin–orbit": 0.0}}, "the_ion's_relaxation_from_the_neutral's_structure_in_ωB97M-V_eV": -0.12, "the_orbital_that_is_emptied_in_ωB97M-V": {"percent_on": {"Ru 4d": 82, "Ru 5s": 9, "Br 4p": 5}, "rms_radius_Å": 1.2, "without_that_electron_it_is_a": "quintet"}}, "attachment": {"vertical_electron_affinity": {"eV": {"ωB97M-V": 3.1, "PBE0-D3(BJ)": 2.92, "r²SCAN-D4": 2.74, "B2GP-PLYP-D3(BJ)": 2.93, "CCSD(T)": 3.06}, "agreement": "They agree on its sign, and span 0.36 eV (12% of ωB97M-V's).", "of_which_eV": {"spin–orbit": -0.02}}, "adiabatic_electron_affinity": {"eV": {"ωB97M-V": 3.85, "PBE0-D3(BJ)": 3.57, "r²SCAN-D4": 3.37, "B2GP-PLYP-D3(BJ)": 3.62, "CCSD(T)": 3.79}, "agreement": "They agree on its sign, and span 0.48 eV (12% of ωB97M-V's).", "of_which_eV": {"zero-point": 0.02, "spin–orbit": -0.02}}, "anion's_vertical_detachment_energy": {"eV": {"ωB97M-V": 4.4, "PBE0-D3(BJ)": 4.02, "r²SCAN-D4": 3.79, "B2GP-PLYP-D3(BJ)": 4.15, "CCSD(T)": 4.18}, "agreement": "They agree on its sign, and span 0.61 eV (14% of ωB97M-V's).", "of_which_eV": {"spin–orbit": 0.0}}, "the_ion's_relaxation_from_the_neutral's_structure_in_ωB97M-V_eV": -0.73, "the_extra_electron's_orbital_in_the_relaxed_anion_in_ωB97M-V": {"percent_on": {"Ru 4d": 84, "Ru 5s": 11}, "rms_radius_Å": 1.2, "without_that_electron_it_is_a": "sextet"}}, "breaking": {"a_threshold_is": "The least energy that an electron has to bring, for two parts at rest in their lowest forms. An ion can appear later than that, since no barrier or rate of breaking is calculated, and attachment happens only at the molecule's resonances, which aren't calculated either. A negative threshold means that the step gives out energy. To break a bond into neutrals or an ion pair, an electron usually has to excite the molecule first, which can take several eV more than the energy given. Only the breaks that are listed were calculated, and another, such as one within a ligand or the loss of H2 or HX, may need less.", "breaks": [{"parts": [{"species": "RuClBr", "name": "bromochlororuthenium", "spins": {"RuClBr": "quintet", "RuClBr⁺": "quartet", "RuClBr⁻": "quartet"}, "in_ωB97M-V_eV": {"adiabatic ionisation energy": 9.59, "adiabatic electron affinity": 2.82}}, {"species": "Cl", "name": "chlorine atom", "spins": {"Cl": "doublet", "Cl⁺": "triplet", "Cl⁻": "singlet"}, "in_ωB97M-V_eV": {"adiabatic ionisation energy": 12.99, "adiabatic electron affinity": 3.59}}], "thresholds": [{"bond dissociation energy at 0 K": "RuCl2Br → RuClBr + Cl", "eV": {"ωB97M-V": 2.38, "PBE0-D3(BJ)": 2.53, "r²SCAN-D4": 2.87, "B2GP-PLYP-D3(BJ)": 2.53, "CCSD(T)": 2.44}, "agreement": "They agree on its sign, and span 0.49 eV (21% of ωB97M-V's).", "of_which_eV": {"zero-point": -0.04, "spin–orbit": -0.04}}, {"dissociative ionisation": "e⁻ + RuCl2Br → RuClBr⁺ + Cl + 2 e⁻", "eV": {"ωB97M-V": 11.97, "PBE0-D3(BJ)": 11.97, "r²SCAN-D4": 12.09, "B2GP-PLYP-D3(BJ)": 11.95, "CCSD(T)": 11.99}, "agreement": "They agree on its sign, and span 0.14 eV (1% of ωB97M-V's).", "of_which_eV": {"zero-point": -0.03, "spin–orbit": -0.14}, "dissociation_energy_of_RuCl2Br⁺_into_these_in_ωB97M-V_eV": 2.38}, {"dissociative ionisation": "e⁻ + RuCl2Br → RuClBr + Cl⁺ + 2 e⁻", "eV": {"ωB97M-V": 15.36, "PBE0-D3(BJ)": 15.5, "r²SCAN-D4": 15.9, "B2GP-PLYP-D3(BJ)": 15.42, "CCSD(T)": 15.34}, "agreement": "They agree on its sign, and span 0.56 eV (4% of ωB97M-V's).", "of_which_eV": {"zero-point": -0.04, "spin–orbit": -0.01}, "dissociation_energy_of_RuCl2Br⁺_into_these_in_ωB97M-V_eV": 5.78}, {"dissociative attachment": "e⁻ + RuCl2Br → RuClBr⁻ + Cl", "eV": {"ωB97M-V": -0.44, "PBE0-D3(BJ)": -0.01, "r²SCAN-D4": 0.35, "B2GP-PLYP-D3(BJ)": -0.21, "CCSD(T)": -0.29}, "agreement": "They disagree on its sign, and span 0.79 eV (180% of ωB97M-V's).", "of_which_eV": {"zero-point": -0.04, "spin–orbit": -0.04}, "dissociation_energy_of_RuCl2Br⁻_into_these_in_ωB97M-V_eV": 3.41}, {"dissociative attachment": "e⁻ + RuCl2Br → RuClBr + Cl⁻", "eV": {"ωB97M-V": -1.21, "PBE0-D3(BJ)": -0.99, "r²SCAN-D4": -0.7, "B2GP-PLYP-D3(BJ)": -0.98, "CCSD(T)": -1.08}, "agreement": "They agree on its sign, and span 0.51 eV (42% of ωB97M-V's).", "of_which_eV": {"zero-point": -0.04, "spin–orbit": 0.0}, "dissociation_energy_of_RuCl2Br⁻_into_these_in_ωB97M-V_eV": 2.65}, {"ion pair": "e⁻ + RuCl2Br → RuClBr⁺ + Cl⁻ + e⁻", "eV": {"ωB97M-V": 8.38, "PBE0-D3(BJ)": 8.45, "r²SCAN-D4": 8.52, "B2GP-PLYP-D3(BJ)": 8.44, "CCSD(T)": 8.47}, "agreement": "They agree on its sign, and span 0.14 eV (2% of ωB97M-V's).", "of_which_eV": {"zero-point": -0.03, "spin–orbit": -0.1}}]}, {"parts": [{"species": "RuCl2", "name": "ruthenium dichloride", "spins": {"RuCl2": "quintet", "RuCl2⁺": "quartet", "RuCl2⁻": "quartet"}, "in_ωB97M-V_eV": {"adiabatic ionisation energy": 9.78, "adiabatic electron affinity": 2.74}}, {"species": "Br", "name": "bromine atom", "spins": {"Br": "doublet", "Br⁺": "triplet", "Br⁻": "singlet"}, "in_ωB97M-V_eV": {"adiabatic ionisation energy": 11.71, "adiabatic electron affinity": 3.23}}], "thresholds": [{"bond dissociation energy at 0 K": "RuCl2Br → RuCl2 + Br", "eV": {"ωB97M-V": 1.74, "PBE0-D3(BJ)": 1.99, "r²SCAN-D4": 2.34, "B2GP-PLYP-D3(BJ)": 2.01, "CCSD(T)": 1.88}, "agreement": "They agree on its sign, and span 0.60 eV (34% of ωB97M-V's).", "of_which_eV": {"zero-point": -0.03, "spin–orbit": -0.15}}, {"dissociative ionisation": "e⁻ + RuCl2Br → RuCl2⁺ + Br + 2 e⁻", "eV": {"ωB97M-V": 11.52, "PBE0-D3(BJ)": 11.64, "r²SCAN-D4": 11.77, "B2GP-PLYP-D3(BJ)": 11.65, "CCSD(T)": 11.66}, "agreement": "They agree on its sign, and span 0.25 eV (2% of ωB97M-V's).", "of_which_eV": {"zero-point": -0.02, "spin–orbit": -0.25}, "dissociation_energy_of_RuCl2Br⁺_into_these_in_ωB97M-V_eV": 1.93}, {"dissociative ionisation": "e⁻ + RuCl2Br → RuCl2 + Br⁺ + 2 e⁻", "eV": {"ωB97M-V": 13.45, "PBE0-D3(BJ)": 13.74, "r²SCAN-D4": 14.15, "B2GP-PLYP-D3(BJ)": 13.68, "CCSD(T)": 13.56}, "agreement": "They agree on its sign, and span 0.70 eV (5% of ωB97M-V's).", "of_which_eV": {"zero-point": -0.03, "spin–orbit": -0.2}, "dissociation_energy_of_RuCl2Br⁺_into_these_in_ωB97M-V_eV": 3.86}, {"dissociative attachment": "e⁻ + RuCl2Br → RuCl2⁻ + Br", "eV": {"ωB97M-V": -1.0, "PBE0-D3(BJ)": -0.48, "r²SCAN-D4": -0.13, "B2GP-PLYP-D3(BJ)": -0.67, "CCSD(T)": -0.77}, "agreement": "They agree on its sign, and span 0.87 eV (87% of ωB97M-V's).", "of_which_eV": {"zero-point": -0.04, "spin–orbit": -0.16}, "dissociation_energy_of_RuCl2Br⁻_into_these_in_ωB97M-V_eV": 2.85}, {"dissociative attachment": "e⁻ + RuCl2Br → RuCl2 + Br⁻", "eV": {"ωB97M-V": -1.49, "PBE0-D3(BJ)": -1.27, "r²SCAN-D4": -0.99, "B2GP-PLYP-D3(BJ)": -1.23, "CCSD(T)": -1.38}, "agreement": "They agree on its sign, and span 0.50 eV (34% of ωB97M-V's).", "of_which_eV": {"zero-point": -0.03, "spin–orbit": 0.01}, "dissociation_energy_of_RuCl2Br⁻_into_these_in_ωB97M-V_eV": 2.36}, {"ion pair": "e⁻ + RuCl2Br → RuCl2⁺ + Br⁻ + e⁻", "eV": {"ωB97M-V": 8.29, "PBE0-D3(BJ)": 8.38, "r²SCAN-D4": 8.44, "B2GP-PLYP-D3(BJ)": 8.41, "CCSD(T)": 8.4}, "agreement": "They agree on its sign, and span 0.15 eV (2% of ωB97M-V's).", "of_which_eV": {"zero-point": -0.02, "spin–orbit": -0.09}}]}], "notes": ["In ωB97M-V the lowest dissociative ionisation here is e⁻ + RuCl2Br → RuCl2⁺ + Br + 2 e⁻, at 11.52 eV. It's the lowest in the other methods too.", "In ωB97M-V the lowest dissociative attachment here is e⁻ + RuCl2Br → RuCl2 + Br⁻, at -1.49 eV. It's the lowest in the other methods too."]}, "structures": [{"species": "RuCl2Br", "spin": "quartet", "⟨S²⟩_in_ωB97M-V": 3.77, "spins_relaxed": ["doublet", "quartet", "sextet"], "electronic_energies_of_other_low_spins_over_this_one_eV": {"sextet": {"ωB97M-V": 0.41, "PBE0-D3(BJ)": 0.31, "r²SCAN-D4": 0.32, "B2GP-PLYP-D3(BJ)": 0.39}, "doublet": {"ωB97M-V": 0.44, "PBE0-D3(BJ)": 0.52, "r²SCAN-D4": 0.57, "B2GP-PLYP-D3(BJ)": 0.49}}, "starts_relaxed": {"by the learned potential": 54, "by DFT": 15}, "in_ωB97X-D3(BJ)": {"parts": [{"part": "Ru", "count": 1, "Hirshfeld_charge_e": 0.47, "Hirshfeld_spin": 2.33}, {"part": "Cl", "count": 2, "distances_Å": {"Ru–Cl": 2.198}, "Hirshfeld_charge_e": -0.19, "Hirshfeld_spin": 0.22}, {"part": "Br", "count": 1, "distances_Å": {"Ru–Br": 2.294}, "Hirshfeld_charge_e": -0.08, "Hirshfeld_spin": 0.22}], "angles_degrees": {"Br–Ru–Cl": [104], "Cl–Ru–Cl": [152]}, "zero_point_energy_eV": 0.087, "harmonic_wavenumbers_cm⁻¹": "75 76 106 310 391 444", "atoms_Å": "Ru 0.000 0.000 0.000; Cl 1.145 -1.854 0.287; Cl -1.852 1.176 0.138; Br 1.520 1.455 -0.914"}}, {"species": "RuCl2Br⁺", "spin": "triplet", "⟨S²⟩_in_ωB97M-V": 2.02, "spins_relaxed": ["singlet", "triplet", "quintet"], "electronic_energies_of_other_low_spins_over_this_one_eV": {"quintet": {"ωB97M-V": 0.09, "PBE0-D3(BJ)": 0.01, "r²SCAN-D4": 0.06, "B2GP-PLYP-D3(BJ)": 0.14}, "singlet": {"ωB97M-V": 0.34, "PBE0-D3(BJ)": 0.36, "r²SCAN-D4": 0.37, "B2GP-PLYP-D3(BJ)": 0.35, "note": "This is a mixture of spins (⟨S²⟩ is 1.02 in ωB97M-V), so the pure singlet's gap may differ much. It's probably about twice as large."}}, "starts_relaxed": {"by the learned potential": 60, "by DFT": 25}, "in_ωB97X-D3(BJ)": {"parts": [{"part": "Ru", "count": 1, "Hirshfeld_charge_e": 0.58, "Hirshfeld_spin": 1.51}, {"part": "Cl", "count": 2, "distances_Å": {"Ru–Cl": 2.091}, "Hirshfeld_charge_e": 0.11, "Hirshfeld_spin": 0.16}, {"part": "Br", "count": 1, "distances_Å": {"Ru–Br": 2.219}, "Hirshfeld_charge_e": 0.2, "Hirshfeld_spin": 0.17}], "angles_degrees": {"Br–Ru–Cl": [119], "Cl–Ru–Cl": [123]}, "zero_point_energy_eV": 0.1, "harmonic_wavenumbers_cm⁻¹": "37 97 114 354 492 527", "atoms_Å": "Ru 0.000 0.000 0.000; Cl 0.897 -1.594 1.012; Cl -1.777 0.893 0.647; Br 0.977 0.786 -1.830"}}, {"species": "RuCl2Br⁻", "spin": "quintet", "⟨S²⟩_in_ωB97M-V": 6.01, "spins_relaxed": ["singlet", "triplet", "quintet"], "starts_relaxed": {"by the learned potential": 44, "by DFT": 17}, "in_ωB97X-D3(BJ)": {"parts": [{"part": "Ru", "count": 1, "Hirshfeld_charge_e": 0.28, "Hirshfeld_spin": 3.29}, {"part": "Cl", "count": 2, "distances_Å": {"Ru–Cl": 2.338}, "Hirshfeld_charge_e": -0.43, "Hirshfeld_spin": 0.24}, {"part": "Br", "count": 1, "distances_Å": {"Ru–Br": 2.477}, "Hirshfeld_charge_e": -0.43, "Hirshfeld_spin": 0.24}], "angles_degrees": {"Br–Ru–Cl": [120], "Cl–Ru–Cl": [121]}, "zero_point_energy_eV": 0.065, "harmonic_wavenumbers_cm⁻¹": "56 65 79 220 308 322", "atoms_Å": "Ru 0.000 0.000 0.000; Cl 0.679 -2.155 0.600; Cl -2.128 0.784 0.568; Br 1.552 1.465 -1.256"}}], "notes_on_the_results": {"doubts": ["The quintet of RuCl2Br⁺ lies too close to its triplet to be sure of its spin."]}, "run_times": ["search over shapes, conformers and spins, with the learned potential OrbMol-v2, 2 runs (3 to 4 atoms): 9 to 16 s each on 4 vCPUs (Intel Xeon).", "ωB97X-D3(BJ) relaxations of a neutral species, with its vibrations, and its single points in four functionals and with spin–orbit coupling, and its ions at that structure, its Hartree–Fock orbitals and its dipole in small fields, in PySCF, 5 runs (1 to 4 atoms): 18 to 2,468 s each on 4 vCPUs (AMD EPYC).", "CCSD(T) in a quadruple-zeta basis, in PySCF, 6 runs (4 atoms): 594 to 1,580 s each on 16 vCPUs (AMD EPYC, Intel Xeon).", "search over the ions' shapes, conformers and spins, with the learned potential OrbMol-v2, 3 runs (3 to 4 atoms): 21 to 32 s each on 4 vCPUs (AMD EPYC).", "ωB97X-D3(BJ) relaxations of a cation, with its vibrations, and its single points in four functionals and with spin–orbit coupling, in PySCF, 5 runs (1 to 4 atoms): 14 to 2,807 s each on 4 vCPUs (AMD EPYC).", "ωB97X-D3(BJ) relaxations of an anion, with its vibrations, and its single points in four functionals and with spin–orbit coupling, in PySCF, 5 runs (1 to 4 atoms): 13 to 2,065 s each on 4 vCPUs (AMD EPYC).", "CCSD(T) in a quadruple-zeta basis, in PySCF, 12 runs (3 atoms): 269 to 615 s each on 8 vCPUs (AMD EPYC, Intel Xeon).", "CCSD(T) in a quadruple-zeta basis, in PySCF, 6 runs (1 atoms): 6 to 16 s each on 4 vCPUs (AMD EPYC)."]}